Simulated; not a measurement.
{"step": "CuO(Cp)* → Cu(Cp)* + O*", "abbreviations": {"Cp": "cyclopentadienyl, C5H5"}, "face": "Cu(111)", "about": "Part of a network of reactions for the thermal atomic layer deposition of Cu on itself. The slab was cut from the crystal at rev-vdW-DF2's lattice (a = 3.608 Å), and is 6.2 Å thick, with its lowest 50% of atoms held. In rev-vdW-DF2's tests of this slab with Cl, CO and an adatom, a finer k-mesh than the energies' moved an energy of adsorption by up to 0.02 eV (1.4%), a wider cell (where the site was the same) by 0.03 eV (2.2%), and more held layers by 0.04 eV (3.0%), where the percentages are of those energies' mean size.", "method": "Plane-wave PAW DFT in our DFT code. rev-vdW-DF2 made the structures and vibrations, from starts that learned potentials proposed, and r²SCAN+rVV10, optB88-vdW and RPBE are single points on those structures. optB88-vdW is close kin to rev-vdW-DF2, so their agreement shows little, and RPBE has no dispersion, so it binds large fragments too weakly. A star marks what is adsorbed. Each fragment is alone in its cell on a clean face, where a film that grows is crowded and rough. Energies are electronic, with no zero-point energy unless they say so. The slab is Cu64, with its lowest 32 atoms held, in a cell of 0.90 nm² by 22.5 Å, with a dipole correction. Its k-mesh is 2×2 shifted for structures and 4×4 shifted for energies, which are extrapolated from a Gaussian smearing of 0.2 eV. Each energy had a search for lower electronic states. rev-vdW-DF2's also tested for a magnet, and the other methods have spin only where it found one. Wavenumbers are with the slab held still, so by the reduced mass the stretch of a bond to one of its atoms is too low, by up to about half where that atom is much the lighter. Reactants and products are each at their lowest found, and apart, from runs that aren't among those timed here. Atoms count as bonded within 1.22 times the sum of their covalent radii plus 0.1 Å, and hollows of different stacking aren't told apart.", "search": "The learned potential PET-MAD began 18 scans and 40 guesses with the bonds half made, and refined the lowest, which it also tried at 24 other places. Another learned potential climbed from 32 copies of the lowest tops. DFT tried 3 of the lowest paths, and a lower one may exist. Moves between sites and conformers are taken to be faster than the step. One calculator jumped between all these structures, which is the likely cause of any warning on its trajectory's energy.", "known_errors": ["Against 15 barriers of small molecules on Ru, Rh, Ir and NiAl, derived from measurements (three are those of functionals that match molecular beams, one of them RPBE), the mean absolute error was 0.41 eV (46% of the mean size) in rev-vdW-DF2, 0.50 (55%) in r²SCAN+rVV10, 0.35 (39%) in optB88-vdW and 0.16 (18%) in RPBE. On average rev-vdW-DF2 put the 7 from the gas 0.56 eV (77%) too low, the 5 splittings on the surface 0.29 eV (31%) too low and the 3 recombinations 0.28 eV (22%) too high. In rev-vdW-DF2, 29 differences between them of over 0.2 eV (0.87 on average) were 58% off, and 86% had the right sign. So rev-vdW-DF2 missed our pass mark (0.2 eV and 25%, with differences under 50% off and 85% right in sign). RPBE met it. Trends between faces are barely tested. No measured case had a halogen, a precursor or a large ligand, or was on Mo or a silicide.", "In all 26 whole reactions that were checked against tabulated enthalpies (of metal halides, carbonyls and RuO₄), all four methods put the way from the gaseous precursor to the film too far uphill, by a mean 1.6 to 1.9 eV a molecule (47% to 57% of the mean size). Their spread doesn't show this error, and how it's shared among the steps is unknown.", "A random 162 steps were searched again on PET-MAD alone, about three times as hard and from another seed. In rev-vdW-DF2 its top was over 0.1 eV lower (about 14% of a typical barrier) in 24, and that much higher in 11. Only 10 of the lower ones were converged saddles that lead to the products, and those were at most 0.5 eV lower.", "As a test of the program alone, VASP made r²SCAN+rVV10 single points on the same structures for 1099 steps of smaller fragments without spin. Its barriers differed from our DFT code's by a mean 0.004 eV (0.6% of their mean size), and by at most 0.03."], "outcome": "The top is a saddle that was converged on DFT's forces, with a negative curvature along its mode. DFT relaxations from its two sides gave the structures before and after it. Those could stop at 0.05 eV/Å, so either may be a shelf and no true minimum.", "top_above_the_reactants_eV": {"rev-vdW-DF2": 0.29, "r²SCAN+rVV10": 0.34, "optB88-vdW": 0.3, "RPBE": 0.2, "range": "0.14 eV, 50% of their mean size (0.05 eV without RPBE)"}, "reaction_energy_eV": {"rev-vdW-DF2": 0.03, "r²SCAN+rVV10": 0.05, "optB88-vdW": 0.07, "RPBE": -0.43, "range": "0.50 eV, 345% of their mean size (0.04 eV without RPBE)", "signs": "differ, but only by RPBE's"}, "rates": {"about": "By transition-state theory, at kT/h over the highest in free energy of the top and the two sides, with no tunnelling, diffusion or count of equivalent paths. Where two fragments meet, a constant is per site, and is to be multiplied by both coverages. The adsorbate's atoms vibrate harmonically on a rigid slab, with imaginary modes and those under 50 cm⁻¹ raised to that, which understates the entropy of what is loosely bound.", "°C": [200, 300, 400], "forward": {"rev-vdW-DF2_zero_point_change_to_the_top_eV": 0.0, "rev-vdW-DF2_prefactor_over_the_top_at_300_°C_per_s": "1.3e+12", "log10_rate_constant_per_s": {"rev-vdW-DF2": [9.0, 9.6, 10.0], "r²SCAN+rVV10": [8.5, 9.1, 9.6], "optB88-vdW": [8.9, 9.5, 9.9], "RPBE": [10.0, 10.4, 10.7], "range": [1.5, 1.3, 1.1], "range_without_RPBE": [0.5, 0.5, 0.4]}}, "backward": {"rev-vdW-DF2_zero_point_change_to_the_top_eV": -0.05, "rev-vdW-DF2_prefactor_over_the_top_at_300_°C_per_s": "1.7e+12", "log10_rate_constant_per_s": {"rev-vdW-DF2": [9.9, 10.4, 10.7], "r²SCAN+rVV10": [9.7, 10.1, 10.5], "optB88-vdW": [10.2, 10.6, 10.9], "RPBE": [6.1, 7.2, 8.0], "range": [4.1, 3.4, 2.9], "range_without_RPBE": [0.5, 0.5, 0.4]}}}, "in_rev-vdW-DF2": {"apart": {"CuO(Cp)*": "Cu to 3 Cu; O to 3 Cu", "Cu(Cp)*": "Cu to 3 Cu", "O*": "O to 3 Cu"}, "along_the_path": {"before": {"eV_against_the_top_on_the_structures_mesh": -0.29, "parting_Cu1–O12_Å": 1.86, "bonded": "Cu to 3 Cu; C to 1 Cu; O to 3 Cu"}, "top": {"eV_against_the_top_on_the_structures_mesh": 0.0, "parting_Cu1–O12_Å": 2.66, "bonded": "Cu to 3 Cu; C to 1 Cu; O to 3 Cu"}, "after": {"eV_against_the_top_on_the_structures_mesh": -0.01, "parting_Cu1–O12_Å": 3.1, "bonded": "Cu to 3 Cu; C to 1 Cu; O to 3 Cu"}}, "at_the_top": {"bonds_to_the_slab_Å": {"Cu1–Cu(s)": [2.4, 2.42, 2.42], "C6–Cu(s)": [2.26], "O12–Cu(s)": [1.91, 1.92, 1.93]}, "own_bonds_Å": {"Cu1–C2": 2.08, "Cu1–C4": 2.14, "C2–C4": 1.44, "C4–C6": 1.44, "C6–C8": 1.44, "C2–C10": 1.43, "C8–C10": 1.41}, "bader_charge_e": -0.94, "bader_charges_e": {"Cu1": 0.33, "C2": -0.14, "C4": -0.12, "C6": -0.14, "C8": -0.11, "C10": -0.04, "O12": -0.97}, "work_function_eV": {"clean": 5.02, "with_it": 4.51}, "d_band_centre_of_the_bonded_atoms_when_clean_eV": -2.44, "largest_move_of_a_slab_atom_Å": 0.23, "wavenumbers_cm-1": "41 48 60 84 106 143 161 198 297 327 348 415 585 590 683 710 733 786 803 822 842 970 979 1027 1039 1076 1227 1296 1317 1380 1398 3055 3073 3082 3110 3132", "structure_Å": "Cu1 0.00 0.00 1.83; C2 -0.36 -1.23 3.47; H3 0.40 -0.81 4.13; C4 -1.61 -0.61 3.11; H5 -1.98 0.35 3.48; C6 -2.43 -1.60 2.47; H7 -3.52 -1.56 2.48; C8 -1.67 -2.83 2.47; H9 -2.10 -3.82 2.28; C10 -0.41 -2.59 3.04; H11 0.38 -3.33 3.18; O12 2.59 0.13 1.23; Cu(s) 0.11 -1.38 -0.13; Cu(s) -1.22 0.92 -0.04; Cu(s) 1.32 0.95 0.05; Cu(s) -2.44 -1.30 0.23; Cu(s) 2.64 -1.41 0.09; Cu(s) 3.95 0.92 0.11"}}, "doubts": ["Some of these results are doubtful; see the notes after them."], "notes_on_the_results": {"doubts": ["On a rigid slab the saddle has no imaginary mode, so its lowest one is left out of the rates."]}, "run_times": ["a search for a fragment's poses with the learned potential PET-MAD (76 atoms): 1,053 s on 16 vCPUs (Intel Xeon).", "a search for a step's saddles with the learned potential PET-MAD (76 atoms): 995 s on 16 vCPUs (AMD EPYC).", "rev-vdW-DF2 search for a saddle and its ends in our DFT code, with the learned potential PET-MAD choosing the steps (76 atoms): 899 s on 16 vCPUs (Intel Xeon).", "rev-vdW-DF2 relaxation of a slab in our DFT code (64 atoms): 33 s on 16 vCPUs (AMD EPYC).", "rev-vdW-DF2 single point on a slab in our DFT code, with a search for lower electronic states, 3 runs (64 to 76 atoms): 61 to 344 s each on 16 vCPUs (AMD EPYC, Intel Xeon).", "r²SCAN+rVV10 single point on a slab in our DFT code, with a search for lower electronic states, 2 runs (64 to 76 atoms): 156 to 354 s each on 16 vCPUs (AMD EPYC, Intel Xeon).", "optB88-vdW single point on a slab in our DFT code, with a search for lower electronic states, 2 runs (64 to 76 atoms): 51 to 145 s each on 16 vCPUs (AMD EPYC, Intel Xeon).", "RPBE single point on a slab in our DFT code, with a search for lower electronic states, 2 runs (64 to 76 atoms): 42 to 67 s each on 16 vCPUs (AMD EPYC).", "searches for saddles and their ends with a learned potential, and not DFT (76 atoms): 15 s on one shared H100.", "rev-vdW-DF2 force constants of an adsorbate by finite differences in our DFT code, 2 runs (76 atoms): 677 to 1,128 s each on 16 vCPUs (Intel Xeon)."]}